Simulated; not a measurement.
{"formula": "Ca2RhSb2", "space_group": "C2/m", "property": "electric field gradients and quadrupole couplings", "method": {"name": "r²SCAN+rVV10", "program": "dft", "known_error": "In our tests on 74 crystals, 83 quadrupole couplings of various elements lay typically 10% from the measured ones, and within 25% four times in five, though small ones can be far off."}, "notes": ["The gradients are for atoms at rest. Vzz is the tensor's principal value of largest size. A coupling is the size of eQVzz/h, for the isotope's tabulated quadrupole moment Q (Stone, IAEA, INDC(NDS)-0833, 2021). A site's number counts its element's sites in the structure's order.", "Spin–orbit coupling is left out, which can move the gradients at and beside Sb. In our tests it moved some heavy elements' by next to nothing, and Bi's in Bi₂Se₃ by over half."], "caution": "Some of these results are doubtful; see the notes after them.", "structure": {"cell": {"a": 10.99, "b": 4.599, "c": 10.975, "beta": 117.06}, "sites": [["Ca", "4i", 0.0061, 0, 0.3369], ["Ca", "4i", 0.1834, 0, 0.1154], ["Rh", "4i", 0.2774, 0, 0.6505], ["Sb", "4i", 0.3431, 0, 0.4389], ["Sb", "4i", 0.4824, 0, 0.1274]], "relaxed_in": "r²SCAN+rVV10", "starting_structure": "a calculated one from the Alexandria database"}, "values": {"sites": {"Ca1": {"Vzz_1e21_V_per_m2": -1.51, "asymmetry": 0.83, "isotope": "43Ca", "quadrupole_coupling_size_MHz": 1.49, "highest_NQR_line_MHz": 0.296}, "Ca2": {"Vzz_1e21_V_per_m2": -0.87, "asymmetry": 0.44, "isotope": "43Ca", "quadrupole_coupling_size_MHz": 0.86, "highest_NQR_line_MHz": 0.181}, "Rh": {"Vzz_1e21_V_per_m2": 5.68, "asymmetry": 0.31}, "Sb1": {"Vzz_1e21_V_per_m2": 21.6, "asymmetry": 0.53, "Vzz_axis": "at 69° to its shortest bond (to Rh)", "isotope": "121Sb", "quadrupole_coupling_size_MHz": 284, "highest_NQR_line_MHz": 81.0}, "Sb2": {"Vzz_1e21_V_per_m2": 31.6, "asymmetry": 0.15, "Vzz_axis": "at 68° to its shortest bond (to Rh)", "isotope": "121Sb", "quadrupole_coupling_size_MHz": 415, "highest_NQR_line_MHz": 124}}}, "ground_state": {"method": "r²SCAN+rVV10", "program": "dft", "energy_above_hull_meV_per_atom": 69, "magnetic_order": "none"}, "notes_on_the_results": {"notes": ["By Löwdin's projections, Sb1's p orbital along the axis of Vzz holds 1.05 electrons, and the two across it 1.27 each on average; Sb2's p orbital along the axis of Vzz holds 1.05 electrons, and the two across it 1.41 each on average. These counts move charge from anions to cations, so they compare only between sites with like neighbours, and to about 0.03 electron. In our tests such counts followed large changes of a gradient, but not always those of about 10%.", "At Ca1, Ca2 and Rh, a coarser mesh of k-points may change the gradient by up to a quarter, or by 0.04 × 10²¹ V/m² where it is small.", "Where the asymmetry is near 1, Vzz's sign and axis say little."]}, "run_times": {"this_property": ["r²SCAN+rVV10 single point with electric field gradients, 2 runs (10 atoms): 23 s (960 k-points) and 31 s (1,620 k-points) on 16 vCPUs (AMD EPYC).", "r²SCAN+rVV10 single point (10 atoms, 450 k-points): 24 s on 16 vCPUs (AMD EPYC).", "Together these used 21 vCPU-minutes."]}}